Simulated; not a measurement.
{"formula": "Hf3NiZn2Al3", "space_group": "P-62m", "property": "relaxed structure and formation energy", "method": {"name": "r²SCAN", "program": "dft", "known_error": "On alloys and other crystals with few anions or none in our tests, it missed measured formation enthalpies by 0.05 eV per atom and volumes by 1.5% on average. Its competing phases and elements may have used any of our builds. Put on one zero, their energies agreed within 0.13 meV per atom in nine of ten, but about one magnetic run in fifty ended in another state."}, "notes": ["A learned potential took the relaxation's first steps, and DFT finished it. No distortion of lower symmetry was looked for, except any that an order of spins or orbitals brings, so the crystal may be unstable against one.", "The values with spin–orbit coupling rest on a further run, with no atom moved. All the others leave it out.", "The hull is built from a list of measured and predicted phases of these elements, in the same method. Most of those were relaxed by a learned potential and then loosely by DFT, which in a few left the potential's cell as it was.", "In our tests the cohesive energies of 22 transition metals missed by 0.4 eV per atom on average, and a compound carries its elements' errors in proportion.", "The states at the Fermi level are averaged over about 0.1 eV.", "Our list of phases has no other structure of this formula, so none was compared."], "structure": {"cell": {"a": 6.527, "c": 3.969}, "sites": [["Hf", "3f", 0.4092, 0, 0], ["Ni", "1a", 0, 0, 0], ["Zn", "2d", "1/3", "2/3", 0.5], ["Al", "3g", 0.7603, 0, 0.5]], "relaxed_in": "r²SCAN", "before_relaxation": {"source": "a guess, made by putting other elements into another crystal's structure, and relaxing or resizing it with learned potentials", "space_group": "P-62m", "cell": {"a": 6.545, "c": 3.914}, "sites": [["Hf", "3f", 0.4086, 0, 0], ["Ni", "1a", 0, 0, 0], ["Zn", "2d", "1/3", "2/3", 0.5], ["Al", "3g", 0.7594, 0, 0.5]]}}, "values": {"formation_energy_eV_per_atom": -0.536, "energy_above_hull_meV_per_atom": 0, "cohesive_energy_eV_per_atom": 4.7, "band_gap_eV": 0.0, "states_at_fermi_level_per_eV_per_atom": 0.31, "unenhanced_sommerfeld_coefficient_mJ_per_K2_per_mol_of_atoms": 0.74, "density_g_per_cm3": 9.14, "volume_Å3_per_atom": 16.27, "magnetic_order": "none", "formation_energy_with_spin_orbit_eV_per_atom": -0.535, "band_gap_with_spin_orbit_eV": 0.0, "states_at_fermi_level_with_spin_orbit_per_eV_per_atom": 0.32, "dimensions_of_bonding": 3, "is_polar": false, "nearest_neighbours_Å": {"Ni–Al": 2.53, "Zn–Al": 2.54, "Hf–Ni": 2.67}, "neighbours": {"Hf": "1 Ni at 2.67 Å, 4 Zn at 2.80 Å, 6 Al (2 at 3.03 and 4 at 3.06 Å) and 4 Hf at 3.42 Å", "Ni": "6 Al at 2.53 Å and 3 Hf at 2.67 Å", "Zn": "3 Al at 2.54 Å and 6 Hf at 2.80 Å", "Al": "2 Ni at 2.53 Å, 2 Zn at 2.54 Å, 2 Al at 2.71 Å and 6 Hf (2 at 3.03 and 4 at 3.06 Å)"}, "shortest_distances_of_other_pairs_Å": {"Zn–Zn": 3.77, "Ni–Ni": 3.97}, "lowest_mixture_of_other_formulas": [{"formula": "HfZnAl", "space_group": "Imma", "share_of_atoms": 0.667, "formation_energy_eV_per_atom": -0.435, "structure_is_from": "the Materials Project"}, {"formula": "HfNiAl", "space_group": "P-62m", "share_of_atoms": 0.333, "formation_energy_eV_per_atom": -0.674, "structure_is_from": "the Materials Project"}], "energy_above_that_mixture_meV_per_atom": -21}, "notes_on_the_results": {"notes": ["The formation energy is relative to hcp Hf, ferromagnetic fcc Ni, hcp Zn and fcc Al.", "The relaxed crystal is itself among the listed phases, one built by analogy with a form of Hf₃NiCu₂Al₃.", "No lower state came from starting with parallel spins."]}, "run_times": {"relaxation_and_ground_state": ["The learned potential PET-OMat, first guess at the structure, which DFT may not use (9 atoms): 13 s on 4 vCPUs (AMD EPYC).", "r²SCAN single point, 5 runs (9 atoms): from 14 s (324 k-points, light settings) to 20 s (324 k-points, spin-polarised, light settings) on 4 vCPUs (AMD EPYC), summing to 87 s.", "r²SCAN relaxation (9 atoms, 360 k-points, 5 steps): 30 s on 4 vCPUs (AMD EPYC).", "r²SCAN single point with band energies (9 atoms, 360 k-points, bands at 144 k-points): 33 s on 4 vCPUs (AMD EPYC).", "r²SCAN single point with density of states (9 atoms, 200 k-points, 1,600-point k-mesh for the density of states): 21 s on 4 vCPUs (AMD EPYC).", "r²SCAN+SOC single point with density of states (9 atoms, 200 k-points, 1,600-point k-mesh for the density of states): 24 s on 16 vCPUs (AMD EPYC).", "Together these used 19 vCPU-minutes."]}}